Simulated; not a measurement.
{"formula": "MgAu3In", "space_group": "Cm", "property": "Mössbauer parameters", "of": {"nucleus": "197Au"}, "method": {"name": "r²SCAN", "program": "dft", "known_error": "Those of linear gold(I) were 11 to 38% too small, and those of square-planar gold(III) up to 1.9 mm/s off, most of all where the measured one is near zero."}, "notes": ["Spin–orbit coupling is left out, which can move the gradients at and beside Au and In. In our tests it moved some heavy elements' by next to nothing, and Bi's in Bi₂Se₃ by over half."], "structure": {"cell": {"a": 9.358, "b": 3.968, "c": 6.705, "beta": 132.49}, "sites": [["Mg", "2a", 0, 0, 0], ["Au", "2a", 0.2268, 0, 0.8553], ["Au", "2a", 0.3805, 0, 0.6021], ["Au", "2a", 0.7751, 0, 0.2013], ["In", "2a", 0.5906, 0, 0.4366]], "relaxed_in": "r²SCAN", "starting_structure": "a calculated one from the Alexandria database"}, "values": {"sites": {"Au1": {"isomer_shift_mm_per_s": null, "quadrupole_splitting_mm_per_s": -1.43, "Vzz_1e21_V_per_m2": -13.0, "asymmetry": 0.5, "Vzz_axis": "towards a neighbouring Au"}, "Au2": {"isomer_shift_mm_per_s": null, "quadrupole_splitting_mm_per_s": -1.09, "Vzz_1e21_V_per_m2": -10.1, "asymmetry": 0.3, "Vzz_axis": "towards a neighbouring Au"}, "Au3": {"isomer_shift_mm_per_s": null, "quadrupole_splitting_mm_per_s": 1.33, "Vzz_1e21_V_per_m2": 11.5, "asymmetry": 0.78, "Vzz_axis": "at 46° to its shortest bond (to Mg)"}}}, "ground_state": {"method": "r²SCAN", "program": "dft", "energy_above_hull_meV_per_atom": 54, "magnetic_order": "none"}, "notes_on_the_results": {"notes": ["The parameters are for atoms at rest. Velocities are for the γ ray of 77.3 keV. The splitting has the sign of eQVzz, for the ground level's tabulated quadrupole moment Q of +547 mb (Stone, IAEA, INDC(NDS)-0833, 2021). A site's number counts its element's sites in the structure's order.", "At Au1 the isomer shift comes out as +1.88 mm/s.", "At Au2 the isomer shift comes out as +1.55 mm/s.", "At Au3 the isomer shift comes out as +2.02 mm/s.", "By Löwdin's projections in the DFT code, Au1's d orbitals hold 9.73 electrons, and dxy + dx²−y² − (dxz + dyz)/2 − dz² is 0.00, with z along the axis of Vzz; Au2's d orbitals hold 9.74 electrons, and dxy + dx²−y² − (dxz + dyz)/2 − dz² is +0.02, with z along the axis of Vzz; Au3's d orbitals hold 9.75 electrons, and dxy + dx²−y² − (dxz + dyz)/2 − dz² is −0.01, with z along the axis of Vzz. These counts move charge from anions to cations, so they compare only between sites with like neighbours, and to about 0.03 electron. A positive imbalance makes Vzz more positive, but uneven p orbitals, which aren't counted, often outweigh it.", "The isomer shift is against a source in Pt, from the density at the nucleus by a straight line that is fitted to the measured shifts of 12 sites. It misses those by nearly a fifth of their range, so the shift isn't given as a value."]}, "run_times": {"this_property": ["r²SCAN single point with electric field gradients (5 atoms, 4,320 k-points): 2.2 min on 4 vCPUs (Intel Xeon).", "r²SCAN single point with electric field gradients on a coarser k-mesh as a check (5 atoms, 2,048 k-points): 50 s on 4 vCPUs (Intel Xeon).", "r²SCAN single point (5 atoms, 1,080 k-points): 93 s on 4 vCPUs (Intel Xeon).", "Together these used 18 vCPU-minutes."]}}